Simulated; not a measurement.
{"formula": "Rb3Ni2PaO6", "space_group": "C2/m", "property": "electric field gradients and quadrupole couplings", "method": {"name": "r²SCAN+U (U = 2.4 eV on Ni)", "program": "our DFT code", "known_error": "In our tests on 74 crystals, none a known magnet or with a U, 83 quadrupole couplings lay typically 10% from the measured ones, but small ones can be far off, and in four salts with nearly degenerate d orbitals Fe's Mössbauer splittings were mostly 1.6 to 3 times too large."}, "notes": ["The gradients are for atoms at rest. Vzz is the tensor's principal value of largest size. A coupling is the size of eQVzz/h, for the isotope's tabulated quadrupole moment Q (Stone, IAEA, INDC(NDS)-0833, 2021). A site's number counts its element's sites in the structure's order.", "Spin–orbit coupling is left out, which can move the gradients at and beside Pa. In our tests it moved some heavy elements' by next to nothing, and Bi's in Bi₂Se₃ by over half.", "The gradient at Ni is less sure than the known error says. In our repeats of gradients over 0.3 × 10²¹ V/m² that passed our other checks, our DFT code's and VASP's sizes differed by over a quarter at 17 of 48 sites of Ni and 12 of 44 of Ir, against 4% of all others.", "The gradients are those of the magnetic state, whose order, uneven filling of the orbitals or slight distortion can give a site a gradient or an asymmetry that the structure's symmetry forbids. Where it makes a site's atoms differ, the largest is given. An NQR line leaves out the hyperfine field of that order, which would split it.", "The remaining notes are on the crystal's structure and ground state.", "Few compounds of Pa have been made, so a missing competing phase is likelier than usual.", "In our tests on oxides of divalent Mn or Ni, the gap in r²SCAN with a U was mostly too narrow, by up to 1.8 eV.", "With spin–orbit coupling a gap in r²SCAN+U is usually too narrow, so it needn't be nearer the real one than the gap without.", "r²SCAN+U can choose the wrong magnetic order, or give one to a crystal that really has none."], "caution": "The crystal's structure or ground state is in some doubt; see the notes after the results.", "structure": {"cell": {"a": 5.652, "b": 9.82, "c": 6.693, "beta": 106.15}, "sites": [["Rb", "2a", 0, 0, 0], ["Rb", "4g", 0, 0.3266, 0], ["Ni", "4h", 0, 0.1667, 0.5], ["Pa", "2d", 0, 0.5, 0.5], ["O", "4i", 0.2236, 0, 0.6751], ["O", "8j", 0.2256, 0.3325, 0.6727]], "relaxed_in": "r²SCAN+U (U = 2.4 eV on Ni)", "starting_structure": "a calculated one from the Alexandria database"}, "values": {"sites": {"Rb1": {"Vzz_1e21_V_per_m2": -16.6, "asymmetry": 0.06, "Vzz_axis": "at 38° to its shortest bond (to O)", "isotope": "87Rb", "quadrupole_coupling_size_MHz": 53.5, "highest_NQR_line_MHz": 26.8}, "Rb2": {"Vzz_1e21_V_per_m2": -16.5, "asymmetry": 0.04, "Vzz_axis": "at 40° to its shortest bond (to O)", "isotope": "87Rb", "quadrupole_coupling_size_MHz": 53.3, "highest_NQR_line_MHz": 26.7}, "Ni": {"Vzz_1e21_V_per_m2": -0.86, "asymmetry": 0.44, "isotope": "61Ni", "quadrupole_coupling_size_MHz": 3.38, "highest_NQR_line_MHz": 1.74}, "Pa": {"Vzz_1e21_V_per_m2": null}, "O1": {"Vzz_1e21_V_per_m2": -3.65, "asymmetry": 0.2, "isotope": "17O", "quadrupole_coupling_size_MHz": 2.26, "highest_NQR_line_MHz": 0.673}, "O2": {"Vzz_1e21_V_per_m2": -3.61, "asymmetry": 0.28, "isotope": "17O", "quadrupole_coupling_size_MHz": 2.24, "highest_NQR_line_MHz": 0.661}}}, "ground_state": {"method": "r²SCAN+U", "program": "our DFT code", "energy_above_hull_meV_per_atom": 130, "magnetic_order": "ferromagnetic", "kind_of_order_is_decided_in_this_method": false}, "notes_on_the_results": {"notes": ["In 10²¹ V/m², Vzz comes out as +61.8 (asymmetry 0.01) at Pa. That isn't given as a value, since the f shell may be partly filled, and this calculation can't be relied on for which of its orbitals are filled.", "The remaining notes are on the crystal's structure and ground state.", "The magnetic order is undecided, since the lowest states are too close to rank with confidence."]}, "run_times": {"this_property": ["Our DFT code, r²SCAN+U single point with electric field gradients (12 atoms, 240 k-points, spin-polarised): 36 s on 16 vCPUs (Intel Xeon)."]}}